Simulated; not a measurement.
{"formula": "AgBiO2", "space_group": "P2_1/m", "property": "band gap", "method": {"name": "HSE06, without phonons or spin–orbit coupling, but for the values that name the coupling", "program": "dft", "known_error": "In our tests on 56 compounds of Tl, Pb or Bi, HSE06 without spin–orbit coupling missed the measured gap by 0.5 eV on average, and was usually too wide."}, "notes": ["HSE06's band edges were sought on its k-mesh, at points where the ground state's bands lie at or near their edges, and where its own levels pointed to a narrower gap. So a place that symmetry doesn't fix is usually taken from those bands, and is only rough.", "The change that spin–orbit coupling makes to the gap is from HSE06 made self-consistent with it.", "In our tests on 16 gaps under 4 eV, HSE06 with the coupling was 0.2 eV narrower than measured on average, and it can be 1 eV narrower in an ionic crystal.", "Coordinates of k are in the reciprocal axes of the conventional cell."], "caution": "The crystal's structure or ground state is in some doubt; see the notes after the results.", "structure": {"cell": {"a": 5.816, "b": 3.49, "c": 6.735, "beta": 101.22}, "sites": [["Ag", "2e", 0.1952, 0.25, 0.092], ["Bi", "2e", 0.7326, 0.25, 0.3838], ["O", "2e", 0.0933, 0.25, 0.3735], ["O", "2e", 0.3113, 0.25, 0.8201]], "relaxed_in": "r²SCAN+rVV10", "starting_structure": "a calculated one from the Alexandria database"}, "values": {"band_gap_eV": 2.58, "gap_type": "indirect", "valence_top_at": "near k = (0, 0.12, 0)", "conduction_bottom_at": "near k = (0.38, 0, 0.14)", "least_direct_gap_eV": 2.79, "least_direct_gap_at": "near k = (0.4, 0, 0.1)", "band_gap_with_spin_orbit_eV": 2.4, "least_direct_gap_with_spin_orbit_eV": 2.62}, "ground_state": {"method": "r²SCAN+rVV10", "program": "dft", "energy_above_hull_meV_per_atom": 48, "band_gap_eV": 1.9, "band_gap_with_spin_orbit_eV": 1.72, "magnetic_order": "none"}, "notes_on_the_results": {"notes": ["The remaining notes are on the crystal's structure and ground state.", "Another structure of this formula, one from the Materials Project in space group P2_1/m too but with its atoms arranged differently, lies 22 meV per atom below the crystal."]}, "run_times": {"this_property": ["HSE06 single point with band energies, 2 runs (8 atoms): 18 s (72 k-points, bands at 8 k-points) and 24 s (45 k-points, bands at 5 k-points) on 16 vCPUs (AMD EPYC).", "HSE06+SOC single point with band energies (8 atoms, 45 k-points, bands at 5 k-points): 81 s on 16 vCPUs (AMD EPYC).", "Together these used 33 vCPU-minutes."]}}